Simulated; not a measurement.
{"formula": "Cs3LuSb2O6", "space_group": "P-3m1", "property": "Mössbauer parameters", "of": {"nucleus": "121Sb"}, "method": {"name": "r²SCAN", "program": "dft", "known_error": "In our tests its isomer shifts missed 16 measured ones by 0.5 mm/s on average, and its quadrupole couplings missed 83 measured ones of various elements, three of them Sb's, by 10% in the median."}, "notes": ["The parameters are for atoms at rest. Velocities are for the γ ray of 37.13 keV. The coupling is eQVzz, for the ground level's tabulated quadrupole moment Q of −543 mb (Stone, IAEA, INDC(NDS)-0833, 2021).", "The isomer shift is against InSb, from the density at the nucleus by a straight line that is fitted to the measured shifts of 16 sites. In our tests that line put InSb itself at +0.47 mm/s, and not at zero. How well it ranks similar crystals hasn't been tested.", "Spin–orbit coupling is left out, which can move the gradients at and beside Lu and Sb. In our tests it moved some heavy elements' by next to nothing, and Bi's in Bi₂Se₃ by over half.", "The remaining notes are on the crystal's structure and ground state.", "The gap in r²SCAN is typically 20 to 30% too narrow, by our tests."], "values": {"sites": {"Sb": {"isomer_shift_mm_per_s": 0.51, "quadrupole_coupling_mm_per_s": 12.62, "Vzz_1e21_V_per_m2": -28.8, "asymmetry": 0, "Vzz_axis": "along c"}}}, "structure": {"cell": {"a": 6.206, "c": 7.861}, "sites": [["Cs", "1a", 0, 0, 0], ["Cs", "2d", "1/3", "2/3", 0.3211], ["Lu", "1b", 0, 0, 0.5], ["Sb", "2d", "1/3", "2/3", 0.7747], ["O", "6i", 0.172, 0.828, 0.663]], "relaxed_in": "r²SCAN", "starting_structure": "a guess, made by putting other elements into another crystal's structure, and relaxing or resizing it with learned potentials"}, "ground_state": {"method": "r²SCAN", "program": "dft", "energy_above_hull_meV_per_atom": 0, "magnetic_order": "none"}, "notes_on_the_results": {"notes": ["By Löwdin's projections, Sb's valence shell holds 1.42 s and 2.11 p electrons, of which the p orbital along the axis of Vzz holds 0.96 electrons, and the two across it 0.57 each on average. These counts move charge from anions to cations, so they compare only between sites with like neighbours, and to about 0.03 electron. In our tests such counts followed large changes of a gradient, but not always those of about 10%. In a few test crystals an s electron was worth about −19 mm/s of shift, and a p electron +1."]}, "run_times": {"this_property": ["r²SCAN single point with electric field gradients (12 atoms, 144 k-points): 20 s on 4 vCPUs (Intel Xeon).", "r²SCAN single point (12 atoms, 144 k-points): 27 s on 4 vCPUs (Intel Xeon).", "Together these used 3.1 vCPU-minutes."]}}